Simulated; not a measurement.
{"formula": "Bi4GeTe6S", "space_group": "P-3m1", "property": "large polarons", "method": {"name": "r²SCAN+rVV10, by Fröhlich's model and Feynman's solution of it, from the band masses, the Born charges and the vibrations at Γ, with the response to a field in r²SCAN", "program": "dft", "known_error": "In our tests on six simple semiconductors and halides, the electrons' coupling lay within 20% of the value that follows from measurements in five (listed by Devreese, arXiv:cond-mat/0004497) and was half of it in CuCl (whose measured phonon we took from memory), and holes, edges of d or f bands and compounds of Pb, Bi or Po weren't tested."}, "notes": ["Spin–orbit coupling is left out. Where an edge is made of the levels of Bi or Te, other than s levels, it can change that carrier's mass severalfold, and the other values change with the mass.", "Masses are in electron masses, at the polar phonons' energy from each band edge, and α is the Fröhlich coupling. The model leaves out short-range forces, which can trap a carrier whatever its α.", "Here k is in the reciprocal vectors of the cell that is given.", "The remaining notes are on the crystal's structure and ground state.", "Without spin–orbit coupling, the gap in r²SCAN+rVV10 of a compound of Pb, Bi or Po can be far wider than the real one, as it is in PbTe and Bi₂Te₃.", "With spin–orbit coupling a gap in r²SCAN+rVV10 is usually too narrow, so it needn't be nearer the real one than the gap without."], "caution": "Some of these results are doubtful; see the notes after them.", "values": {"electron_frohlich_coupling": 0.577, "electron_polaron_binding_meV": 8.9, "electron_polaron_mass_m_e": 0.38, "hole_frohlich_coupling": 0.477, "hole_polaron_binding_meV": 7.4, "hole_polaron_mass_m_e": 0.23, "mean_longitudinal_polar_phonon_meV": 16}, "structure": {"cell": {"a": 4.302, "c": 24.113}, "sites": [["Bi", "2d", "1/3", "2/3", 0.1562], ["Bi", "2d", "1/3", "2/3", 0.4291], ["Ge", "1a", 0, 0, 0], ["Te", "2c", 0, 0, 0.229], ["Te", "2d", "1/3", "2/3", 0.6437], ["Te", "2d", "1/3", "2/3", 0.9312], ["S", "1b", 0, 0, 0.5]], "relaxed_in": "r²SCAN+rVV10", "starting_structure": "a calculated one, made by putting other elements into a structure from the Materials Project or the Crystallography Open Database and relaxing it with the learned potential PET-OMat"}, "ground_state": {"method": "r²SCAN+rVV10", "program": "dft", "energy_above_hull_meV_per_atom": 18, "magnetic_order": "none"}, "notes_on_the_results": {"notes": ["ε∞ is 24.29 and ε₀ is 165, and 1/ε∞ − 1/ε₀, as a mean over directions, is 0.0338. The longitudinal polar modes that screen most lie between 9 and 22 meV.", "Electrons, at A: the conductivity mass is 0.34, and α uses ⟨√m⟩² = 0.31. Summed over the polar modes, α is 0.58, and with a mean phonon of 15 meV the length √(ħ/2mω) is 28.3 Å. The polaron is bound by 8.9 meV, and its mass is 0.38. With the band's anisotropy, the coupling adds to the polaron's mass, to first order, as α = 0.67 would in a round band. By direction and band, the masses run from about 0.19 to 0.99 or more, so one mass stands for them only roughly.", "Holes, at A: the conductivity mass is 0.21, and α uses ⟨√m⟩² = 0.21. Summed over the polar modes, α is 0.48, and with a mean phonon of 15 meV the length √(ħ/2mω) is 34.0 Å. The polaron is bound by 7.4 meV, and its mass is 0.23. Another valley at a point near k = (0, 0.21, 0.07), 0.12 eV further from the gap, is left out.", "Each band within 0.12 eV of an edge is calculated out to 0.4 Å⁻¹ from it, and interpolated smoothly between the calculated directions. The conductivity mass is from the carriers' mean squared speed in those bands, by Boltzmann's weights. Their kT is set to two fifths of the phonons' energy, so that a parabolic band's current would be carried at that energy.", "For the coupling and the range of masses, a band is taken as a parabola in each direction, which understates α and the polaron's mass where it flattens further out. Where it doesn't reach the phonons' energy, the parabola is fitted where it comes nearest to that, and is rough. In the coupling, a split-off band counts by its Boltzmann factor at 300 K, or is left out if it's over 0.04 eV away and flat in some direction. A polaron's mass is the conductivity mass times the factor that Feynman's whole solution gives for the ellipsoid that best fits its band.", "The lowest vibration at Γ, at 13 cm⁻¹, is too near zero to tell whether the crystal would distort.", "With so narrow a calculated gap, ε∞ and a light band's mass can be far off, and the polarons' values with them.", "Spin–orbit coupling closes the gap in r²SCAN+rVV10, so these values, which leave it out, may be far off."]}, "run_times": {"this_property": ["r²SCAN+rVV10 finite-difference Γ-point phonons with their ground state, 2 runs (12 atoms): 2.6 min (144 k-points) and 7.9 min (450 k-points) on 16 vCPUs (Intel Xeon).", "r²SCAN DFPT permittivity and Born charges with their ground state (12 atoms, 144 k-points, 288-point k-mesh for the density and further k-points of its own for the field's response): 79 s on 16 vCPUs (AMD EPYC).", "r²SCAN+rVV10 single point with band energies, 4 runs (12 atoms, 98 k-points): from 6 s (bands at 19 k-points) to 16 s (bands at 56 k-points) on 16 vCPUs, summing to 37 s.", "Together these used 3.3 vCPU-hours."]}}